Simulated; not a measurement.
{"material": "amorphous B₀.₈Ta₀.₂O₁.₇ on Ga₂AsP", "family": "amorphous insulators on silicon, germanium and other cubic channels", "design": {"channel": "Ga2AsP", "host": "B", "guest": "Ta", "share": 0.2, "nitrogen": 0}, "what": "one cell of amorphous B₀.₈Ta₀.₂O₁.₇", "formula": "Ta9B35O75", "method": "Quenched from the melt with the learned potential PET-MAD, which also gave the vibrations, and relaxed with its cell in r²SCAN (our DFT code). The gap with vibrations is from one snapshot, so its difference from the gap at rest is noisy. A gap is at Γ. It passes over one filled level for every 20 anions, and up to as many empty ones that are spread over fewer than ten atoms. The optical permittivity is from r²SCAN in VASP.", "check_against_measurements": {"summary": "This method failed its check, against internal photoemission from one group on 12 channels and photoemission from seven groups on silicon. Between channels, a change in the insulator's conduction edge over the channel's valence edge was 0.68 eV off (root mean square), where 0.5 was allowed and predicting no change gives 0.70. A change of insulator was 0.69 eV off for electrons, against 0.64, and 0.87 for holes, against 0.92. Without silica, both were about twice as far off as predicting no change. Against internal photoemission, the conduction edges of insulators other than silica lay 0.5 eV too low on silicon, on average, and 0.5 eV too high on germanium. Barriers for holes were 0.7 eV too high on average, and Al₂O₃'s and HfO₂'s on silicon 0.9 to 2.3 eV too high. Nine of the alloy channels weren't compared, SiGe among them. The channel's gap, which the barrier for electrons subtracts, is unchecked, as are the density, the permittivity and the bonds.", "properties": {}}, "caveats": ["By our own rule, a cell is partly crystallised if its cations' strongest Bragg peak is over half a perfect crystal's. Glassy ones have 0.15 to 0.4 of it, and some lie between.", "The hybrid's gaps of these glasses can miss those of real films by about 2 eV either way. Silica's is 9.9 eV against a measured 8.9 (Afanas'ev and Stesmans, 2000)."], "quench_ps": 14.4, "partly_crystallised": false, "density_g_cm3": 3.134, "optical_permittivity_zz": 2.53, "gap_ev": {"r2scan": 4.418, "hse06": 5.582, "dielectric_dependent_pbe0": 7.819, "dielectric_dependent_pbe0_with_vibrations": 7.598}, "cations": {"B": {"anions_around": 3.0, "median_bond_angstrom": 1.369}, "Ta": {"anions_around": 5.444, "median_bond_angstrom": 1.945}}, "largest_force_left_ev_angstrom": 0.477, "structure_from_learned_potential": {"lattice_angstrom": [[11.944, 0.0, 0.0], [0.0, 11.944, 0.0], [0.0, 0.0, 11.944]], "sites_fractional": [["B", 0.8902, 0.4955, 0.5367], ["O", 0.3696, 0.6479, 0.847], ["B", 0.8364, 0.377, 0.3946], ["O", 0.3588, 0.0564, 0.6704], ["O", 0.4025, 0.6065, 0.56], ["O", 0.9815, 0.5176, 0.9894], ["O", 0.3958, 0.862, 0.6214], ["B", 0.0506, 0.4278, 0.9978], ["O", 0.3713, 0.1685, 0.9151], ["B", 0.1989, 0.6529, 0.6647], ["O", 0.3232, 0.1051, 0.1766], ["O", 0.292, 0.7639, 0.42], ["O", 0.0208, 0.6089, 0.175], ["O", 0.1121, 0.8439, 0.4307], ["Ta", 0.1521, 0.6744, 0.1164], ["O", 0.172, 0.7249, 0.5796], ["O", 0.2293, 0.5351, 0.1479], ["O", 0.0446, 0.0616, 0.3443], ["O", 0.8305, 0.9742, 0.5242], ["O", 0.4715, 0.5984, 0.0159], ["O", 0.7627, 0.5709, 0.9542], ["O", 0.6372, 0.6961, 0.0708], ["O", 0.7435, 0.7035, 0.776], ["O", 0.0105, 0.0493, 0.5667], ["O", 0.6617, 0.4754, 0.8046], ["B", 0.5883, 0.9998, 0.4581], ["Ta", 0.1228, 0.9988, 0.4671], ["O", 0.7544, 0.0832, 0.9422], ["B", 0.0409, 0.0923, 0.2356], ["B", 0.7039, 0.7463, 0.6809], ["Ta", 0.7508, 0.3646, 0.7156], ["O", 0.4025, 0.2221, 0.3812], ["B", 0.3623, 0.2506, 0.8349], ["O", 0.1407, 0.1909, 0.022], ["O", 0.9122, 0.1718, 0.8535], ["O", 0.8268, 0.4009, 0.8607], ["B", 0.8405, 0.6687, 0.4432], ["B", 0.6924, 0.4597, 0.1704], ["O", 0.7234, 0.6612, 0.4532], ["O", 0.3475, 0.9024, 0.2845], ["O", 0.6591, 0.0679, 0.4001], ["B", 0.6974, 0.0044, 0.8845], ["B", 0.6232, 0.1295, 0.7358], ["O", 0.7001, 0.7838, 0.2981], ["B", 0.9549, 0.8221, 0.0083], ["O", 0.2526, 0.0708, 0.4104], ["O", 0.883, 0.7379, 0.3631], ["O", 0.5439, 0.7389, 0.4113], ["B", 0.4626, 0.6535, 0.9145], ["O", 0.3047, 0.3472, 0.8544], ["B", 0.7447, 0.9076, 0.5587], ["O", 0.6457, 0.374, 0.5848], ["O", 0.4767, 0.9971, 0.4427], ["O", 0.6754, 0.2252, 0.7609], ["B", 0.6343, 0.1059, 0.2939], ["B", 0.1913, 0.7751, 0.4803], ["B", 0.2951, 0.4449, 0.1416], ["B", 0.5695, 0.6043, 0.0786], ["B", 0.2499, 0.383, 0.9478], ["B", 0.4381, 0.136, 0.6825], ["O", 0.23, 0.7544, 0.2282], ["O", 0.0211, 0.0063, 0.1612], ["B", 0.7507, 0.4839, 0.8777], ["B", 0.0693, 0.243, 0.097], ["B", 0.7511, 0.2712, 0.2478], ["O", 0.9189, 0.1233, 0.0412], ["O", 0.685, 0.3488, 0.1948], ["O", 0.5412, 0.4219, 0.421], ["O", 0.7716, 0.819, 0.6249], ["O", 0.8402, 0.4733, 0.6334], ["O", 0.3147, 0.4387, 0.4926], ["O", 0.3568, 0.4149, 0.2365], ["O", 0.2213, 0.9493, 0.5889], ["O", 0.9218, 0.4121, 0.4601], ["O", 0.5957, 0.7216, 0.6441], ["O", 0.5462, 0.1221, 0.6486], ["O", 0.6338, 0.0293, 0.7935], ["O", 0.2177, 0.6708, 0.9711], ["O", 0.532, 0.0862, 0.2495], ["B", 0.291, 0.8087, 0.308], ["O", 0.6342, 0.9196, 0.5289], ["Ta", 0.8865, 0.6082, 0.0824], ["Ta", 0.4748, 0.7453, 0.5528], ["Ta", 0.2746, 0.1053, 0.0264], ["O", 0.1899, 0.684, 0.7733], ["O", 0.8752, 0.2618, 0.6817], ["Ta", 0.3851, 0.0569, 0.3182], ["Ta", 0.4025, 0.3723, 0.3786], ["O", 0.7953, 0.5124, 0.1682], ["O", 0.2458, 0.9688, 0.9863], ["O", 0.0255, 0.346, 0.0747], ["O", 0.7323, 0.4263, 0.4107], ["O", 0.4085, 0.2356, 0.7322], ["O", 0.6984, 0.8943, 0.9205], ["O", 0.0516, 0.7851, 0.0528], ["O", 0.5943, 0.5129, 0.1439], ["O", 0.8433, 0.2989, 0.3119], ["B", 0.3159, 0.5288, 0.5637], ["B", 0.8845, 0.1679, 0.7424], ["O", 0.0579, 0.2004, 0.2036], ["O", 0.8636, 0.0636, 0.6968], ["Ta", 0.7003, 0.7377, 0.926], ["O", 0.877, 0.7423, 0.97], ["B", 0.8594, 0.1267, 0.9418], ["O", 0.3039, 0.3764, 0.0503], ["B", 0.6568, 0.7279, 0.3867], ["B", 0.9016, 0.0296, 0.5949], ["B", 0.3272, 0.9572, 0.6258], ["B", 0.9585, 0.0193, 0.0677], ["O", 0.9098, 0.6051, 0.5049], ["O", 0.845, 0.7432, 0.1701], ["O", 0.9296, 0.9325, 0.9988], ["O", 0.1463, 0.4272, 0.9342], ["B", 0.6434, 0.4064, 0.4788], ["O", 0.231, 0.5455, 0.6359], ["O", 0.7177, 0.1628, 0.2399], ["B", 0.8119, 0.7588, 0.2748], ["B", 0.2578, 0.6655, 0.8654], ["O", 0.5502, 0.7141, 0.8754]]}, "structure_after_r2scan": {"lattice_angstrom": [[11.933, 0.013, -0.603], [0.013, 11.114, -0.313], [-0.603, -0.313, 12.852]], "sites_fractional": [["B", 0.9109, 0.4352, 0.5156], ["O", 0.3505, 0.6911, 0.8362], ["B", 0.8241, 0.345, 0.3527], ["O", 0.3398, 0.0396, 0.7347], ["O", 0.4262, 0.6773, 0.5004], ["O", 0.9608, 0.4599, 0.9547], ["O", 0.4199, 0.8954, 0.6195], ["B", 0.0512, 0.3958, 0.9911], ["O", 0.3587, 0.1154, 0.0189], ["B", 0.1925, 0.6792, 0.6431], ["O", 0.2725, 0.0702, 0.228], ["O", 0.2074, 0.733, 0.4084], ["O", 0.0414, 0.6183, 0.0836], ["O", 0.0714, 0.8766, 0.4497], ["Ta", 0.1641, 0.7234, 0.077], ["O", 0.1157, 0.7218, 0.5671], ["O", 0.2701, 0.5931, 0.1151], ["O", 0.0492, 0.1069, 0.3783], ["O", 0.859, 0.036, 0.5728], ["O", 0.468, 0.6022, 0.9736], ["O", 0.7661, 0.5736, 0.9027], ["O", 0.6465, 0.6887, 0.0316], ["O", 0.751, 0.7504, 0.7714], ["O", 0.0463, 0.1015, 0.5999], ["O", 0.7548, 0.5155, 0.7153], ["B", 0.6096, 0.0273, 0.4643], ["Ta", 0.1264, 0.0318, 0.4941], ["O", 0.729, 0.1235, 0.9432], ["B", 0.0184, 0.1231, 0.2756], ["B", 0.7272, 0.7813, 0.6733], ["Ta", 0.787, 0.3446, 0.6774], ["O", 0.3906, 0.2429, 0.371], ["B", 0.3748, 0.1835, 0.9349], ["O", 0.115, 0.1344, 0.0629], ["O", 0.9199, 0.1434, 0.9048], ["O", 0.7608, 0.3674, 0.8311], ["B", 0.845, 0.6203, 0.4325], ["B", 0.6917, 0.4253, 0.1042], ["O", 0.7434, 0.6727, 0.4507], ["O", 0.3217, 0.8869, 0.3521], ["O", 0.6578, 0.0889, 0.3934], ["B", 0.688, 0.0312, 0.8765], ["B", 0.617, 0.1384, 0.7132], ["O", 0.7227, 0.7408, 0.2782], ["B", 0.9282, 0.8461, 0.0359], ["O", 0.266, 0.0972, 0.4567], ["O", 0.888, 0.6326, 0.3391], ["O", 0.5868, 0.792, 0.3975], ["B", 0.4526, 0.6695, 0.8867], ["O", 0.3106, 0.2817, 0.9141], ["B", 0.7801, 0.9523, 0.5828], ["O", 0.701, 0.3798, 0.5388], ["O", 0.4969, 0.9989, 0.4622], ["O", 0.6794, 0.2122, 0.6642], ["B", 0.6057, 0.0938, 0.2909], ["B", 0.1326, 0.7738, 0.4762], ["B", 0.3065, 0.4848, 0.1425], ["B", 0.5725, 0.5949, 0.0302], ["B", 0.2517, 0.3546, 0.9788], ["B", 0.4315, 0.1091, 0.7663], ["O", 0.1936, 0.7771, 0.2273], ["O", 0.9502, 0.037, 0.2214], ["B", 0.7591, 0.4882, 0.819], ["B", 0.0686, 0.2293, 0.1223], ["B", 0.7239, 0.2379, 0.2072], ["O", 0.8762, 0.1521, 0.079], ["O", 0.6724, 0.3145, 0.1399], ["O", 0.5504, 0.4418, 0.417], ["O", 0.8047, 0.8487, 0.6295], ["O", 0.919, 0.3872, 0.6099], ["O", 0.3273, 0.491, 0.4753], ["O", 0.3565, 0.4668, 0.2442], ["O", 0.2274, 0.9448, 0.5946], ["O", 0.9124, 0.3599, 0.4254], ["O", 0.6219, 0.757, 0.6217], ["O", 0.502, 0.1432, 0.6962], ["O", 0.6604, 0.0448, 0.7728], ["O", 0.1869, 0.6918, 0.9308], ["O", 0.4963, 0.0612, 0.2719], ["B", 0.2392, 0.7983, 0.325], ["O", 0.6675, 0.9695, 0.5452], ["Ta", 0.8848, 0.5824, 0.0355], ["Ta", 0.5141, 0.8175, 0.5265], ["Ta", 0.2469, 0.0427, 0.0858], ["O", 0.1699, 0.6881, 0.7452], ["O", 0.8982, 0.2315, 0.7368], ["Ta", 0.3679, 0.0538, 0.3562], ["Ta", 0.4034, 0.406, 0.373], ["O", 0.7973, 0.4614, 0.0913], ["O", 0.2529, 0.8824, 0.0551], ["O", 0.0461, 0.337, 0.0824], ["O", 0.7251, 0.4107, 0.3595], ["O", 0.452, 0.1469, 0.8691], ["O", 0.6779, 0.919, 0.9143], ["O", 0.0402, 0.8441, 0.0542], ["O", 0.5958, 0.4911, 0.0798], ["O", 0.8225, 0.2628, 0.2706], ["B", 0.344, 0.602, 0.5292], ["B", 0.9224, 0.1394, 0.7983], ["O", 0.0618, 0.2159, 0.2265], ["O", 0.957, 0.0361, 0.7465], ["Ta", 0.6954, 0.7514, 0.9045], ["O", 0.8667, 0.7522, 0.9787], ["B", 0.8402, 0.1426, 0.9724], ["O", 0.3008, 0.3824, 0.0778], ["B", 0.6834, 0.7353, 0.3742], ["B", 0.9534, 0.0603, 0.6419], ["B", 0.3288, 0.9607, 0.6483], ["B", 0.8979, 0.0438, 0.1236], ["O", 0.8983, 0.5568, 0.5093], ["O", 0.8555, 0.6768, 0.162], ["O", 0.865, 0.9422, 0.0646], ["O", 0.1477, 0.3915, 0.9416], ["B", 0.6636, 0.4106, 0.4443], ["O", 0.2904, 0.6283, 0.6149], ["O", 0.6662, 0.1327, 0.2159], ["B", 0.823, 0.6842, 0.2582], ["B", 0.2358, 0.688, 0.8399], ["O", 0.5464, 0.7124, 0.8458]]}, "run_times": ["r²SCAN and HSE06 on the channel's crystal in our DFT code (8 atoms): 49 s on 16 vCPUs (AMD EPYC).", "melt, quench and vibrations of the glass with PET-MAD, 6 runs (119 atoms): 3,123 to 4,122 s each on 4 vCPUs (AMD EPYC).", "r²SCAN relaxation of the glass in our DFT code, 6 runs (119 atoms): 272 to 992 s each on 16 vCPUs (AMD EPYC, Intel Xeon).", "levels of the glass in our DFT code, once with HSE06 and twice with dielectric-dependent PBE0, 6 runs (119 atoms): 239 to 774 s each on 16 vCPUs (AMD EPYC, Intel Xeon).", "melt and quench of the insulator on the channel with PET-MAD, 10 runs (246 atoms): 1,328 to 1,884 s each on 16 vCPUs (AMD EPYC).", "r²SCAN relaxation of the stack in our DFT code, 10 runs (246 atoms): 226 to 815 s each on 16 vCPUs (AMD EPYC, Intel Xeon)."]}